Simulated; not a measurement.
{"formula": "Gd", "space_group": "P6_3/mmc", "property": "relaxed structure and ground state", "method": {"name": "vdW-DF2", "program": "VASP 6.6.1", "in_general": "The crystal is relaxed with density functional theory in VASP, a plane-wave PAW code, using vdW-DF2, a nonlocal van der Waals functional, with spin. DFT starts from a learned potential's guess (PET-MAD or PET-OMat) where that lies near the starting structure, and from the starting structure too where the guess goes far. A few collinear magnetic orders are tried wherever a moment survives, and the relaxation keeps the starting symmetry unless such an order lowers it. All this is at 0 K, for perfectly ordered crystals, without zero-point energy, spin–orbit coupling or a Hubbard U. VASP gives the energies, forces and stresses, and our own optimiser moves the atoms and the cell, with the stress corrected for the finite cutoff."}, "structure": {"cell": {"a": 3.697, "c": 5.901}, "sites": [["Gd", "2c", "1/3", "2/3", 0.25]], "relaxed_in": "vdW-DF2", "starting_structure": "a measured one from the Crystallography Open Database", "before_relaxation": {"space_group": "P6_3/mmc", "cell": {"a": 3.636, "c": 5.783}, "sites": [["Gd", "2c", "1/3", "2/3", 0.25]]}}, "values": {"volume_Å3_per_atom": 34.93, "density_g_per_cm3": 7.48, "formation_energy_eV_per_atom": 0.0, "band_gap_eV": 0.0, "magnetic_order": "antiferromagnetic", "net_spin_moment_μB_per_formula_unit": 0.0, "largest_atomic_spin_moment_μB": 7.19}, "measured": ["Measured at an unlisted temperature: a = 3.636 Å and c = 5.783 Å (Spedding et al., Acta Crystallographica, 1956; COD 9010991). The relaxed volume is 5.5% larger."], "notes_on_the_results": {"notes": ["Relaxed Gd: space group P6_3/mmc, 2 atoms in the primitive cell, 34.93 Å³ per atom, 7.48 g/cm³", "Neighbours: Gd has 12 Gd (6 at 3.64 and 6 at 3.70 Å) [anticuboctahedron].", "Formation energy: 0.000 eV per atom, from hcp Gd (space group P6_3/mmc, antiferromagnetic in vdW-DF2, unlike the real metal).", "Magnetism: antiferromagnetic, with no net moment. Spins are opposed in all of the Gd–Gd pairs at 3.64 Å and in none at 3.70 Å. The spins form alternating (001) layers, 3.0 Å apart. The moments within atomic spheres, whose radii are about 0.4 of each atom's shortest bond and so grow with it, are Gd ±7.19 μB.", "This is the lowest state found from seven collinear starts. On the structure relaxed from parallel spins, rougher runs with fewer k-points give the states these energies in meV per Gd, by the share of Gd–Gd pairs that are opposed: this order (all at 3.66 Å, none at 3.72 Å and all at 5.22 Å), −14.1; half at 3.66 Å, 2/3 at 3.72 Å and half at 5.22 Å, −3.8; 1/3 at 3.66 Å, 2/3 at 3.72 Å and all at 5.22 Å, −3.4; 2/3 at 3.66 Å, 2/3 at 3.72 Å and none at 5.22 Å, −1.7; parallel, 0. With each relaxed and with the full k-points, this state lies 15.7 meV per Gd below parallel spins. The list leaves out further states, from +0.4 up.", "Band gap (vdW-DF2): none, so it is a metal. The density of states at the Fermi level, averaged over about 0.1 eV, is 1.89 per eV per atom."]}, "run_times": {"this_calculation": ["VASP, vdW-DF2 single point, 10 runs (spin-polarised, light settings): from 27 s (2 atoms, 700 k-points) to 8.8 min (8 atoms, 252 k-points) on 16 vCPUs, summing to 28 min.", "The learned potential PET-OMat, finite-difference Hessian to precondition DFT's relaxation, 4 runs (2 atoms): 6 to 11 s each on 4 vCPUs (AMD EPYC), summing to 37 s.", "VASP, vdW-DF2 relaxation, 4 runs (2 atoms, spin-polarised): from 3.4 min (847 k-points, 3 steps) to 7.4 min (2,025 k-points, 3 steps) on 16 vCPUs, summing to 20 min.", "VASP, vdW-DF2 single point with band energies (2 atoms, 2,025 k-points, bands at 138 k-points, spin-polarised): 3.0 min on 16 vCPUs (AMD EPYC).", "Together these used 14 vCPU-hours."]}}